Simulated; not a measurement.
{"film": "amorphous In–Ga–Zn oxide (In:Ga:Zn = 2:1:2)", "defect": "one added H", "method": "Plane-wave PAW DFT in VASP 6.6.1, with the potentials In_d, Ga_d_GW, Zn, O and H, at 450 eV, in a periodic amorphous cell of about 72 metal atoms, made self-consistent at the one k-point (¼, ¼, ¼). Each run begins with a rough one in PBEsol, which in a charged cell gives a BRMIX warning, as it starts from neutral atoms. Every run is a single point at a structure that r²SCAN relaxed in our DFT code, in a cell that a learned potential had quenched. A defect's structure is a minimum from a search about one site. It needn't be the lowest there, nor its charge the stable one. The cell has one defect for about 100 O, and a uniform background cancels any charge. Its O are matched to the perfect film's by the least movement, which also names any vacant site, and a distance from the defect is from the nearest of that site and its H. r²SCAN and LAK are meta-GGAs, and HSE06 is a screened hybrid. A quadrupole coupling, as NMR sees it, is C_Q = eQV_zz/h, where V_zz is the largest principal value in size of the electric field gradient at the nucleus, with the atoms at rest and no spin. η is that tensor's asymmetry, from 0 to 1, and near 1 the sign of C_Q means little. Q is 2.85783 for ²H, −25.58 for ¹⁷O, 772 for ¹¹⁵In, 107 for ⁷¹Ga and 122 for ⁶⁷Zn, in mb (Pyykkö, Mol. Phys. 116, 1328, 2018), the last good to 8%. The cores are frozen, so their polarisation is left out. The atoms described are any H, any hydroxyl's O, the nearest metal to any H on metal and, where electrons are trapped, the nearby metal or pair of metals whose spheres gain most s electrons in r²SCAN. Beside an H, those must also match the metals that hold the electrons in our DFT code. If that leaves no O or no metal, the most changed one is added, which is that within 4 Å whose 1s level the defect moves most, up or down. In, Ga and Zn count as bonded to O within 2.65, 2.35 and 2.5 Å, and to H within 2.45, 2.2 and 2.25, and H to O within 1.3.", "film's_making": "The film is modelled by 7 cubic, periodic and stoichiometric cells of 161 atoms, with no surface and no hydrogen of their own. A learned potential cooled each from a melt, at 10 K/ps from 1,900 to 700 K, at no pressure. 1 more of this film's cells was dropped for beginning to crystallise. r²SCAN relaxed the cells to zero pressure, though a cube keeps a shear stress of about 1 GPa, and aged them: it put a vacancy (neutral, and +2) or a proton at each O, or a hydride beside each metal atom, relaxed, undid that and relaxed again, and kept any form that was over 0.04 eV lower with no O–O or metal–metal bond. A wider search can still find lower ones. A sputtered or ALD film isn't made so, and its structure may differ.", "known_errors": "Against PySCF's r²SCAN with all electrons in 11 small molecules, the gradients at In, Ga and Zn were on average 10 to 12% too small with the usual potentials, and 2 to 4% with semicore ones, which free the next s and p shells. With either they were about 4% too small at O, and 3% too large at H. In four cells of amorphous InGaZnO₄, semicore potentials raised In's by 10%, Ga's by 9% and Zn's by 4%. No value here is corrected for that. In five defects' cells with the usual potentials, a cutoff of 600 eV or four k-points moved an element's in r²SCAN by under 1% on average. No larger cell was tried, and no second code has repeated a film.", "lab_check": "Against seven measured couplings of Zn, Ga and O in crystalline oxides and hydroxides, r²SCAN's median miss was 20%, which misses our bar of 15%, LAK's 20% and HSE06's 18%. r²SCAN's were 20 to 26% too small at three Ga, 43% at the one Zn, and up to 17% too large at three O. With semicore potentials, which we tried afterwards, its median miss was 18%. We found none at In or H, or in a film.", "series": "Quadrupole couplings: added H atoms in amorphous In–Ga–Zn oxide (In:Ga:Zn = 2:1:2)", "cell": {"name": "cell 5, site 114, from a later search", "atoms_with_no_defect": "In28 Ga14 Zn28 O91", "side_Å": 12.76, "film's_density_g/cm³": 6.03}, "charge": "−1", "hydrogen_is": "a hydroxyl", "atoms_within_4_Å_of_the_defect_or_described_below,_by_their_numbers_in_this_cell,_xyz_in_Å": "H 161: 0.00 0.00 0.00; O 111: 0.23 0.74 0.58; O 147: -1.53 -0.98 1.35; Ga 37: 1.07 -2.04 -0.07; Ga 30: -0.85 0.44 2.36; Ga 28: -0.34 -1.61 -1.95; Zn 53: -0.93 2.43 -0.05; In 7: 2.12 1.54 -0.18; Ga 33: -2.60 -0.42 -0.07; O 148: 1.38 -1.70 1.73; O 125: -2.50 1.33 -0.69; O 91: 0.59 2.68 -1.25; O 114: -2.16 -1.65 -1.33; Ga 38: 2.18 -0.10 2.33; O 134: -1.45 2.23 1.98; O 79: 3.29 -0.23 0.58; O 126: 2.25 1.74 1.94; O 127: 0.59 0.16 3.45; O 123: 0.01 -3.54 0.22; O 90: 0.08 -0.70 -3.52; O 98: 2.61 1.29 -2.40; In 17: -1.62 -3.08 1.69", "about_this_form": ["Its H is bonded as at charge +1, and metals nearby trap the two further electrons. Except in Ga-rich films with no In, such forms nearly always lie over their site's form at +1 in HSE06, even with the Fermi level at the conduction edge.", "The film doesn't go back once this defect is undone, so its changes include a lasting rearrangement."], "nuclei": [{"nucleus": "²H of atom 161", "is": "a hydroxyl's H", "neighbours_(and_how_many_O_each_metal_has)": "nearest O at 0.971 and 2.26 Å; its O has Ga at 2.10 Å (5 O), Zn at 2.14 Å (5 O), In at 2.19 Å (6 O)", "C_Q_MHz": {"r²SCAN": 0.278, "LAK": 0.276, "HSE06": 0.28}, "η": {"r²SCAN": 0.03, "LAK": 0.03, "HSE06": 0.03}}, {"nucleus": "¹⁷O of atom 111", "is": "a hydroxyl's O", "neighbours_(and_how_many_O_each_metal_has)": "Ga at 2.10 Å (5 O), Zn at 2.14 Å (5 O), In at 2.19 Å (6 O); H at 0.971 Å", "from_the_defect_Å": 0.97, "in_the_perfect_film": "Ga at 1.81 Å (4 O), Ga at 1.86 Å (4 O), In at 2.33 Å (6 O)", "moved_from_there_Å": 2.19, "in_the_perfect_film_in_r²SCAN": {"C_Q_MHz": 5.31, "η": 0.48}, "C_Q_MHz": {"r²SCAN": -5.97, "LAK": -6.3, "HSE06": -5.94}, "η": {"r²SCAN": 0.5, "LAK": 0.45, "HSE06": 0.53}}, {"nucleus": "⁷¹Ga of atom 28", "is": "a metal with a share of the trapped electrons", "neighbours": "O at 1.86, 1.90 and 1.93 Å; nearest metal Ga at 2.39 Å", "from_the_defect_Å": 2.55, "in_the_perfect_film": "O at 1.84, 1.86, 1.87 and 1.90 Å; nearest metal Ga at 2.88 Å", "moved_from_there_Å": 0.32, "s_electrons_gained_in_r²SCAN": 0.1, "in_the_perfect_film_in_r²SCAN": {"C_Q_MHz": 23.3, "η": 0.4}, "C_Q_MHz": {"r²SCAN": 21.4, "LAK": 22.1, "HSE06": 22.5}, "η": {"r²SCAN": 0.79, "LAK": 0.85, "HSE06": 0.81}}, {"nucleus": "⁷¹Ga of atom 37", "is": "a metal with a share of the trapped electrons", "neighbours": "O at 1.86, 1.86 and 1.88 Å; nearest metal Ga at 2.39 Å", "from_the_defect_Å": 2.31, "in_the_perfect_film": "O at 1.81, 1.82, 1.83 and 1.86 Å; nearest metal Ga at 2.88 Å", "moved_from_there_Å": 0.22, "s_electrons_gained_in_r²SCAN": 0.08, "in_the_perfect_film_in_r²SCAN": {"C_Q_MHz": -11.3, "η": 0.43}, "C_Q_MHz": {"r²SCAN": -19.7, "LAK": -20.9, "HSE06": -20.9}, "η": {"r²SCAN": 0.12, "LAK": 0.11, "HSE06": 0.12}}], "other_atoms_within_4_Å": {"columns": "the atom (and its neighbours), its distance from the defect in Å, C_Q in MHz in the perfect film in r²SCAN, the same here in r²SCAN, LAK and HSE06, and η here in r²SCAN", "rows": ["O 147 (InGa2) 2.26 5.51 6.22 5.99 6.34 0.20", "Ga 30 (5 O, was 4 O) 2.55 19.0 18.3 18.8 19.2 0.76", "Zn 53 (5 O, was 4 O) 2.60 -15.7 20.5 20.9 20.6 0.25", "In 7 (6 O) 2.63 -200 207 202 217 0.52", "Ga 33 (4 O) 2.64 15.8 19.1 19.0 19.5 0.79", "O 148 (InGa2) 2.79 5.43 5.68 5.39 5.83 0.23", "O 125 (InGaZn2) 2.91 4.11 3.94 3.70 4.11 0.92", "O 91 (InGaZn) 3.01 5.52 4.02 3.62 4.28 0.84", "O 114 (Ga2Zn) 3.03 5.56 5.42 5.08 5.58 0.25", "Ga 38 (5 O) 3.19 -17.7 -16.2 -16.4 -16.6 0.59", "O 134 (InGaZn2) 3.32 2.88 2.34 2.23 2.49 0.81", "O 79 (In2GaZn) 3.35 -1.96 -1.90 -1.76 -2.09 0.55", "O 126 (In2Ga) 3.44 5.27 4.91 4.61 5.13 0.36", "O 127 (Ga2Zn) 3.50 -4.53 4.32 4.00 4.51 0.88", "O 123 (In2GaZn) 3.55 2.83 1.92 1.76 2.09 0.81", "O 90 (In2Ga) 3.59 5.93 6.01 5.68 6.21 0.18", "O 98 (In3Ga) 3.77 2.96 2.59 2.53 2.64 0.38", "In 17 (5 O) 3.86 126 -163 -162 -172 0.91"]}, "run_times": ["r²SCAN ground state, with core levels and field gradients, in VASP, 2 runs (161 to 162 atoms): 564 to 936 s each on 16 vCPUs (AMD EPYC).", "LAK ground state, with core levels and field gradients, in VASP (162 atoms): 1,125 s on 16 vCPUs (AMD EPYC).", "HSE06 ground state, with core levels and field gradients, in VASP (162 atoms): 2,717 s on 16 vCPUs (Intel Xeon)."]}